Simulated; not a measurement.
{"formula": "Sr3IrO6", "space_group": "P2_1/c", "property": "band gap", "method": {"name": "HSE06, without phonons or spin–orbit coupling", "program": "dft", "known_error": "In our one test on a magnet of a 4d or 5d metal HSE06's gap was about 2 eV wider than the measured one, and in 44 magnetic insulators of 3d metals it missed by 0.7 eV on average."}, "notes": ["Spin–orbit coupling, which is left out, may change this gap.", "Coordinates of k are in the reciprocal axes of the conventional cell.", "The remaining notes are on the crystal's structure and ground state.", "The magnetic orders were compared without spin–orbit coupling, which is strong on Ir, and can change which is lowest.", "r²SCAN can choose the wrong magnetic order, or give one to a crystal that really has none."], "values": {"band_gap_eV": 1.96, "gap_type": "indirect", "valence_top_at": "zone-boundary point k = (0.5, 0.5, 0)", "conduction_bottom_at": "zone-boundary point k = (0, 0, 0.5)", "least_direct_gap_eV": 2.1, "least_direct_gap_at": "zone-boundary point k = (0, 0, 0.5)", "band_gap_with_spin_orbit_eV": null}, "structure": {"cell": {"a": 5.816, "b": 6.056, "c": 10.134, "beta": 124.64}, "sites": [["Sr", "2a", 0, 0, 0], ["Sr", "4e", 0.2627, 0.0537, 0.7476], ["Ir", "2d", 0.5, 0, 0.5], ["O", "4e", 0.1821, 0.0419, 0.2812], ["O", "4e", 0.2757, 0.6762, 0.0451], ["O", "4e", 0.3921, 0.2355, 0.0609]], "relaxed_in": "r²SCAN", "starting_structure": "a calculated one from the Open Quantum Materials Database"}, "ground_state": {"method": "r²SCAN", "program": "dft", "energy_above_hull_meV_per_atom": 14, "band_gap_eV": 0.78, "band_gap_with_spin_orbit_eV": 0.66, "magnetic_order": "antiferromagnetic"}, "notes_on_the_results": {"notes": ["HSE06 with spin–orbit coupling isn't set up here for magnets. The change that the coupling makes in r²SCAN would leave a gap of 1.84 eV, but what it does to this partly filled shell there needn't hold in HSE06.", "The remaining notes are on the crystal's structure and ground state.", "The crystal lies 14 meV per atom above another structure of this formula, one built by analogy with a form of Sr₃WO₆, in space group P1."]}, "run_times": {"this_property": ["HSE06 single point with band energies (20 atoms, 24 k-points, bands at 5 k-points, spin-polarised): 5.9 min on 16 vCPUs (AMD EPYC)."]}}